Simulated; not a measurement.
{"formula": "Sc3Zn4Ga4", "space_group": "Immm", "property": "electric field gradients and quadrupole couplings", "method": {"name": "r²SCAN", "program": "dft", "known_error": "In our tests on 74 crystals, 83 quadrupole couplings of various elements lay typically 10% from the measured ones, and within 25% four times in five, though small ones can be far off."}, "notes": ["The gradients are for atoms at rest. Vzz is the tensor's principal value of largest size. A coupling is the size of eQVzz/h, for the isotope's tabulated quadrupole moment Q (Stone, IAEA, INDC(NDS)-0833, 2021). A site's number counts its element's sites in the structure's order."], "caution": "Some of these results are doubtful; see the notes after them.", "values": {"sites": {"Sc1": {"Vzz_1e21_V_per_m2": -2.2, "asymmetry": 0.11, "isotope": "45Sc", "quadrupole_coupling_size_MHz": 11.7, "highest_NQR_line_MHz": 2.51}, "Sc2": {"Vzz_1e21_V_per_m2": -2.24, "asymmetry": 0.6, "isotope": "45Sc", "quadrupole_coupling_size_MHz": 11.9, "highest_NQR_line_MHz": 2.45}, "Zn1": {"Vzz_1e21_V_per_m2": 3.5, "asymmetry": 0.69, "isotope": "67Zn", "quadrupole_coupling_size_MHz": 10.3, "highest_NQR_line_MHz": 2.87}, "Zn2": {"Vzz_1e21_V_per_m2": 4.27, "asymmetry": 0.18, "isotope": "67Zn", "quadrupole_coupling_size_MHz": 12.6, "highest_NQR_line_MHz": 3.76}, "Ga1": {"Vzz_1e21_V_per_m2": 6.56, "asymmetry": 0.39, "Vzz_axis": "along a", "isotope": "69Ga", "quadrupole_coupling_size_MHz": 27.1, "highest_NQR_line_MHz": 13.9}, "Ga2": {"Vzz_1e21_V_per_m2": 5.92, "asymmetry": 0.21, "Vzz_axis": "along a", "isotope": "69Ga", "quadrupole_coupling_size_MHz": 24.5, "highest_NQR_line_MHz": 12.3}}}, "structure": {"cell": {"a": 3.32, "b": 4.262, "c": 26.304}, "sites": [["Sc", "2a", 0, 0, 0], ["Sc", "4j", 0.5, 0, 0.3589], ["Zn", "4i", 0, 0, 0.2608], ["Zn", "4j", 0.5, 0, 0.0927], ["Ga", "4i", 0, 0, 0.4525], ["Ga", "4j", 0.5, 0, 0.1847]], "relaxed_in": "r²SCAN", "starting_structure": "a calculated one from the Alexandria database"}, "ground_state": {"method": "r²SCAN", "program": "dft", "energy_above_hull_meV_per_atom": 54, "magnetic_order": "none"}, "notes_on_the_results": {"notes": ["By Löwdin's projections, Ga1's p orbital along the axis of Vzz holds 0.84 electrons, and the two across it 1.00 each on average; Ga2's p orbital along the axis of Vzz holds 0.91 electrons, and the two across it 1.14 each on average. These counts move charge from anions to cations, so they compare only between sites with like neighbours, and to about 0.03 electron. In our tests such counts followed large changes of a gradient, but not always those of about 10%.", "At Sc1, Sc2, Zn1 and Zn2, a coarser mesh of k-points may change the gradient by up to a quarter, or by 0.04 × 10²¹ V/m² where it is small."]}, "run_times": {"this_property": ["r²SCAN single point with electric field gradients (11 atoms, 1,040 k-points): 19 s on 16 vCPUs (AMD EPYC).", "r²SCAN single point with electric field gradients (11 atoms, 480 k-points): 35 s on 4 vCPUs (AMD EPYC).", "r²SCAN single point (11 atoms, 480 k-points): 52 s on 4 vCPUs (AMD EPYC).", "Together these used 11 vCPU-minutes."]}}